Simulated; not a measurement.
{"material": "amorphous SiO₂/largely crystalline HfO₂ with an oxide layer of P, at 10.9×10¹⁴ cations/cm²", "family": "thinner and thicker dipole layers between amorphous silica and largely crystalline hafnia", "design": {"dopant": "P", "codopant": null, "share": 50, "cations": 12}, "added_cations_1e14_per_cm2": {"P": 10.88}, "method": "Learned potentials made this structure. NEP89 quenched the two films, and PET-MAD relaxed them, and then, with every mass set to 25 u, melted the middle of the stack at 5000 K, held it at 3200 K for 4.5 ps, cooled it to 1400 K in 9 ps and then to 100 K, and relaxed it. r²SCAN at 500 eV (PAW, Γ point, dipole correction) then relaxed it for up to 12 steps, towards 0.12 eV/Å. Atoms tagged 0 stayed where the potentials put them, and those tagged 2 moved as one body. The undoped stacks' and crystalline oxides' values were calculated beforehand in the DFT code, with the same PAW files. A threshold shift is the vacuum step of a blank, which is the same stack with a layer of HfO₂, less this stack's. In trials with P alone, at eight cations a cell, no chain of bonds joined the silica to the hafnia in 3 of 16 cells. The shift of such a cell is that of two separate faces with the oxide between them, and not of a bonded gate stack. The blank's layer has as many cations as this one. What HSE06 adds to the blank is taken from a blank with eight. No cell was tested for whether bonds still join the silica to the hafnia.", "check_against_measurements": "At this dose the method failed its check. With La, Al and Y, mean shifts from the blank were 0.37 V off, where predicting no shift gives 0.29, though the three came out in the measured order. From the stack with no layer, which wasn't the check's zero, they were 0.20 V off. The measured values were interpolated or scaled from other doses, and the other elements and quantities are unchecked at this one. No measured shift was compared for P.", "limits": "There is no silicon channel, gate metal or fixed charge, and the layer was put at the interface by hand. The potentials have no explicit long-range electrostatics. PET-MAD's energies favour large dipoles more than r²SCAN's do, so it probably exaggerates differences between layers. The slab's free faces can set its gap. The melt's height is fixed by an assumed volume for each oxide, which the added thickness mostly repeats.", "note": "This is one small glass. Its step scatters from glass to glass by 0.6 to 1.2 V, depending on the layer, so only the mean of many is a prediction. A state's shares are as the DFT code divides it among the atoms, and another division would give other shares.", "zero_of_the_shifts": "The blank only adds HfO₂ to HfO₂, which should shift nothing, yet its vacuum step lies 0.41 ± 0.05 V from that of the stack with no layer, for an unknown cause. So the zero of these shifts is unsure by about that much, and those from the blank were mostly more negative than the measured ones.", "threshold_shift_of_all_cells_V": {"mean": -1.039, "standard_error": 0.156, "cells": 119, "mean_from_the_stack_with_no_layer": -0.634}, "r2SCAN": {"vacuum_step_hafnia_less_silica_eV": 0.779, "slab_gap_eV": 3.14, "highest_filled_state_shares": {"O": 0.95, "Si": 0.0, "Hf": 0.05, "P": 0.0}, "lowest_empty_state_shares": {"O": 0.71, "Si": 0.26, "Hf": 0.0, "P": 0.02}, "threshold_shift_V": -2.534, "largest_force_left_eV_per_angstrom": 0.059, "dopants": {"P": {"effective_coordination_number": 3.8, "oxygen_bond_angstrom": 1.534, "share_of_its_oxygens_on_Si": 0.18, "share_of_its_oxygens_on_Hf": 0.52}}, "Si_O_Si_bridges": 44, "oxygens_on_one_Si": 8, "O_O_bonds": 0}, "structure_from_the_learned_potentials": {"cell_angstrom": [10.5, 10.5, 32.0], "elements": "O O O O O O O O O Si O O Si Si O Si Si Si O O O O O O O Si O O O O O Si O O O O O O O O O O Si Si Si O Si O O O Si O O O Si Si O O Si Si Si O Si O Si Si O O Si O Si Si O Hf O O Hf Hf Hf O O Hf Hf O O O O Hf O O O O Hf Hf Hf Hf Hf O O O O Hf Hf O O O Hf O Hf O O O Hf Hf O O Hf O O Hf O Hf O O O Hf Hf O O O O O O Hf O O O O O O O O O O O O O O O O P P O O P P O O O O O O O O P O P O P P O P O O O O P O O O O O O P O P", "tags": "011011101101010001010010001001110010000111001101111111010001000001001111211122121221111211221111112221122222122211212222221212211111221222121111111111111111111111111111111111111111111111", "positions_angstrom": [[2.528, 2.356, 7.654], [2.58, 8.288, 10.658], [9.776, 0.244, 10.427], [9.384, 2.866, 5.381], [2.337, 2.75, 12.244], [0.047, 4.176, 11.914], [10.24, 9.613, 12.711], [5.701, 1.542, 8.039], [3.975, 2.48, 10.076], [1.491, 7.44, 9.829], [9.777, 0.232, 5.65], [1.161, 5.995, 10.452], [1.121, 2.605, 8.428], [9.636, 0.423, 12.023], [4.651, 5.591, 5.111], [5.046, 5.304, 8.265], [5.757, 1.38, 6.426], [10.448, 9.744, 9.369], [10.267, 6.33, 7.466], [8.079, 0.741, 12.334], [6.161, 8.542, 7.768], [0.676, 4.146, 8.271], [5.503, 7.246, 12.639], [8.3, 8.687, 6.099], [2.06, 7.514, 8.252], [2.782, 2.344, 6.035], [2.94, 0.382, 11.092], [6.246, 7.569, 5.325], [6.214, 5.723, 7.233], [0.052, 8.214, 9.917], [1.525, 10.132, 9.059], [10.247, 5.468, 11.043], [2.756, 3.814, 5.347], [6.211, 10.37, 5.952], [6.4, 1.688, 10.484], [10.495, 1.789, 7.586], [9.468, 9.701, 8.105], [2.093, 6.323, 5.942], [4.251, 1.66, 5.813], [4.202, 9.457, 9.124], [1.346, 2.238, 9.97], [6.253, 8.33, 10.354], [6.706, 8.83, 6.271], [8.045, 3.649, 5.967], [2.841, 9.724, 9.963], [9.526, 7.67, 14.165], [3.29, 5.213, 5.93], [9.25, 6.418, 11.983], [10.483, 1.656, 12.569], [4.741, 6.682, 9.1], [2.683, 1.97, 10.861], [5.654, 4.032, 9.097], [5.804, 10.079, 12.22], [1.382, 7.389, 12.948], [1.117, 7.121, 6.98], [6.552, 1.036, 11.954], [1.428, 1.684, 5.386], [7.371, 4.934, 5.139], [9.78, 4.975, 8.232], [0.793, 3.012, 12.712], [6.162, 5.963, 5.628], [6.855, 2.518, 5.99], [9.676, 9.382, 6.534], [8.59, 4.231, 7.407], [10.389, 1.69, 5.954], [5.282, 8.224, 9.054], [3.717, 4.89, 7.46], [0.492, 8.458, 6.289], [6.254, 8.548, 11.921], [9.286, 5.201, 9.761], [5.438, 2.434, 9.38], [0.479, 8.444, 13.563], [3.541, 9.136, 26.889], [2.497, 2.627, 19.921], [5.223, 4.406, 21.843], [7.704, 8.458, 20.099], [1.792, 2.736, 26.459], [1.792, 7.984, 26.456], [10.467, 4.448, 21.52], [7.043, 6.695, 26.825], [0.112, 8.281, 20.007], [3.541, 5.32, 25.358], [5.292, 7.984, 26.457], [4.261, 8.151, 22.812], [0.524, 3.499, 16.686], [9.08, 3.951, 18.184], [7.154, 5.698, 23.32], [0.045, 0.071, 25.358], [7.055, 8.198, 22.616], [0.861, 3.69, 19.144], [0.039, 3.886, 26.882], [5.29, 9.451, 25.069], [1.72, 1.992, 22.896], [5.33, 2.156, 22.886], [5.437, 6.413, 22.646], [0.349, 9.88, 21.309], [7.781, 2.559, 19.189], [2.34, 8.915, 21.658], [0.042, 6.697, 26.825], [3.543, 1.446, 26.831], [1.792, 4.2, 25.067], [6.934, 9.921, 21.31], [10.012, 7.568, 18.416], [8.794, 9.455, 25.065], [1.794, 1.473, 24.877], [8.795, 6.726, 24.871], [8.792, 2.734, 26.452], [0.043, 9.138, 26.883], [8.709, 1.828, 22.673], [7.039, 3.884, 26.878], [5.288, 1.472, 24.871], [7.043, 1.445, 26.822], [8.727, 7.199, 22.913], [1.735, 6.905, 22.648], [5.292, 6.723, 24.874], [6.954, 1.075, 20.16], [5.29, 2.734, 26.452], [8.791, 4.203, 25.064], [8.797, 1.475, 24.869], [0.041, 5.32, 25.357], [1.794, 6.722, 24.874], [7.042, 0.068, 25.356], [0.295, 0.405, 23.182], [3.542, 3.887, 26.885], [1.218, 5.979, 21.064], [7.041, 5.32, 25.357], [3.542, 0.069, 25.362], [10.465, 5.647, 23.211], [8.823, 1.28, 17.882], [9.167, 9.292, 17.732], [3.466, 5.817, 23.192], [3.524, 2.72, 23.366], [1.795, 9.448, 25.065], [8.793, 7.987, 26.453], [6.783, 0.45, 23.08], [3.542, 6.695, 26.829], [0.042, 1.445, 26.829], [5.289, 4.201, 25.062], [6.205, 6.514, 20.552], [7.042, 9.136, 26.882], [7.127, 2.943, 23.0], [4.772, 9.839, 21.065], [10.373, 2.993, 23.022], [10.475, 8.225, 22.651], [1.188, 8.454, 17.239], [0.119, 0.256, 19.292], [1.822, 1.037, 21.058], [5.749, 4.722, 13.119], [4.516, 2.325, 20.791], [0.344, 0.313, 16.774], [1.595, 3.668, 15.541], [9.783, 0.157, 18.049], [2.43, 4.842, 15.521], [5.273, 6.395, 15.051], [8.563, 7.171, 13.11], [7.597, 6.916, 20.082], [1.754, 3.535, 21.519], [5.569, 3.276, 15.106], [5.858, 2.167, 12.953], [8.993, 3.018, 20.838], [8.177, 6.573, 18.697], [0.298, 5.754, 17.812], [1.018, 9.322, 14.88], [0.738, 3.39, 14.29], [5.372, 2.834, 16.636], [7.512, 6.288, 13.822], [6.412, 3.372, 13.794], [8.676, 6.26, 21.065], [3.759, 9.409, 22.126], [0.024, 4.273, 17.996], [7.859, 3.458, 13.884], [3.098, 1.317, 16.696], [4.612, 1.333, 16.374], [8.917, 0.042, 21.55], [3.723, 4.325, 19.743], [2.692, 1.552, 18.107], [1.276, 9.63, 16.338], [7.794, 8.36, 12.487], [2.717, 10.321, 16.317], [6.245, 3.825, 19.621], [3.577, 0.094, 23.119], [4.327, 3.645, 17.249], [2.359, 2.209, 15.654], [4.973, 3.827, 20.451], [6.682, 2.52, 17.255], [5.874, 6.193, 13.757]]}, "structure_after_r2SCAN": {"cell_angstrom": [10.5, 10.5, 32.0], "elements": "O O O O O O O O O Si O O Si Si O Si Si Si O O O O O O O Si O O O O O Si O O O O O O O O O O Si Si Si O Si O O O Si O O O Si Si O O Si Si Si O Si O Si Si O O Si O Si Si O Hf O O Hf Hf Hf O O Hf Hf O O O O Hf O O O O Hf Hf Hf Hf Hf O O O O Hf Hf O O O Hf O Hf O O O Hf Hf O O Hf O O Hf O Hf O O O Hf Hf O O O O O O Hf O O O O O O O O O O O O O O O O P P O O P P O O O O O O O O P O P O P P O P O O O O P O O O O O O P O P", "tags": "011011101101010001010010001001110010000111001101111111010001000001001111211122121221111211221111112221122222122211212222221212211111221222121111111111111111111111111111111111111111111111", "positions_angstrom": [[2.528, 2.356, 7.654], [2.608, 8.317, 10.639], [9.778, 0.27, 10.426], [9.384, 2.866, 5.381], [2.395, 2.805, 12.224], [0.115, 4.257, 11.977], [10.261, 9.73, 12.746], [5.701, 1.542, 8.039], [3.975, 2.496, 10.041], [1.508, 7.466, 9.837], [9.777, 0.232, 5.65], [1.188, 6.024, 10.453], [1.121, 2.605, 8.428], [9.669, 0.516, 12.026], [4.651, 5.591, 5.111], [5.046, 5.304, 8.265], [5.757, 1.38, 6.426], [10.449, 9.765, 9.377], [10.267, 6.33, 7.466], [8.121, 0.862, 12.331], [6.161, 8.542, 7.768], [0.676, 4.146, 8.271], [5.565, 7.329, 12.714], [8.3, 8.687, 6.099], [2.06, 7.514, 8.252], [2.782, 2.344, 6.035], [2.95, 0.41, 11.074], [6.246, 7.569, 5.325], [6.214, 5.723, 7.233], [0.068, 8.238, 9.918], [1.523, 10.152, 9.045], [10.281, 5.501, 11.061], [2.756, 3.814, 5.347], [6.211, 10.37, 5.952], [6.405, 1.727, 10.493], [10.495, 1.789, 7.586], [9.468, 9.701, 8.105], [2.093, 6.323, 5.942], [4.251, 1.66, 5.813], [4.196, 9.477, 9.09], [1.352, 2.251, 9.965], [6.211, 8.369, 10.384], [6.706, 8.83, 6.271], [8.045, 3.649, 5.967], [2.847, 9.755, 9.947], [9.584, 7.777, 14.154], [3.29, 5.213, 5.93], [9.323, 6.495, 11.975], [10.543, 1.748, 12.507], [4.749, 6.691, 9.091], [2.695, 2.001, 10.856], [5.666, 4.038, 9.085], [5.865, 10.153, 12.243], [1.459, 7.588, 12.963], [1.117, 7.121, 6.98], [6.585, 1.126, 11.988], [1.428, 1.684, 5.386], [7.371, 4.934, 5.139], [9.78, 4.975, 8.232], [0.87, 3.077, 12.755], [6.162, 5.963, 5.628], [6.855, 2.518, 5.99], [9.676, 9.382, 6.534], [8.59, 4.231, 7.407], [10.389, 1.69, 5.954], [5.277, 8.242, 9.064], [3.717, 4.89, 7.46], [0.492, 8.458, 6.289], [6.287, 8.612, 11.953], [9.32, 5.199, 9.775], [5.447, 2.442, 9.381], [0.537, 8.599, 13.625], [3.716, 9.351, 27.034], [2.655, 2.778, 20.045], [5.38, 4.594, 21.944], [7.912, 8.636, 20.215], [1.968, 2.95, 26.604], [1.968, 8.199, 26.602], [10.587, 4.641, 21.678], [7.219, 6.91, 26.97], [0.351, 8.492, 20.123], [3.717, 5.535, 25.504], [5.468, 8.198, 26.602], [4.62, 8.418, 22.945], [0.669, 3.716, 16.69], [9.264, 4.101, 18.235], [7.323, 5.927, 23.45], [0.221, 0.286, 25.503], [7.319, 8.45, 22.74], [1.072, 3.788, 19.137], [0.215, 4.101, 27.028], [5.466, 9.666, 25.214], [1.878, 2.198, 23.036], [5.484, 2.347, 23.032], [5.596, 6.604, 22.777], [0.545, 10.083, 21.46], [7.949, 2.758, 19.325], [2.574, 9.072, 21.861], [0.218, 6.912, 26.97], [3.719, 1.661, 26.976], [1.968, 4.415, 25.212], [7.13, 10.112, 21.434], [10.178, 7.728, 18.596], [8.97, 9.67, 25.21], [1.97, 1.688, 25.022], [8.971, 6.94, 25.016], [8.968, 2.948, 26.597], [0.218, 9.353, 27.028], [8.86, 2.016, 22.825], [7.215, 4.099, 27.023], [5.464, 1.687, 25.016], [7.219, 1.66, 26.967], [8.913, 7.395, 23.064], [1.864, 7.079, 22.769], [5.468, 6.938, 25.019], [7.157, 1.271, 20.272], [5.466, 2.949, 26.597], [8.967, 4.418, 25.209], [8.973, 1.69, 25.014], [0.217, 5.534, 25.502], [1.97, 6.937, 25.019], [7.218, 0.283, 25.501], [0.48, 0.605, 23.322], [3.718, 4.102, 27.03], [1.337, 6.146, 21.179], [7.217, 5.535, 25.502], [3.718, 0.284, 25.508], [10.644, 5.85, 23.356], [8.952, 1.439, 17.99], [9.313, 9.447, 17.909], [3.628, 6.075, 23.291], [3.679, 2.942, 23.475], [1.97, 9.663, 25.21], [8.969, 8.202, 26.598], [6.966, 0.656, 23.193], [3.717, 6.91, 26.974], [0.218, 1.66, 26.974], [5.465, 4.416, 25.208], [6.384, 6.726, 20.704], [7.218, 9.351, 27.027], [7.291, 3.144, 23.129], [4.956, 10.082, 21.173], [10.519, 3.196, 23.17], [10.659, 8.428, 22.762], [1.269, 8.546, 17.264], [0.281, 0.469, 19.403], [2.021, 1.196, 21.207], [5.794, 4.813, 13.206], [4.686, 2.496, 20.907], [0.45, 0.443, 16.87], [1.746, 3.736, 15.564], [9.916, 0.325, 18.19], [2.63, 4.863, 15.397], [5.434, 6.502, 15.151], [8.638, 7.262, 13.098], [7.779, 7.098, 20.23], [1.86, 3.688, 21.587], [5.617, 3.302, 15.162], [5.906, 2.274, 12.964], [9.154, 3.216, 20.943], [8.339, 6.717, 18.846], [0.477, 5.918, 17.926], [1.035, 9.49, 14.937], [0.858, 3.38, 14.332], [5.461, 2.923, 16.743], [7.602, 6.368, 13.804], [6.454, 3.447, 13.873], [8.862, 6.44, 21.204], [3.994, 9.615, 22.271], [0.207, 4.435, 18.064], [7.902, 3.533, 13.938], [3.2, 1.394, 16.814], [4.721, 1.411, 16.5], [9.109, 0.239, 21.676], [3.881, 4.477, 19.84], [2.807, 1.628, 18.221], [1.346, 9.754, 16.41], [7.858, 8.423, 12.429], [2.807, 10.41, 16.379], [6.395, 4.005, 19.723], [3.795, 0.306, 23.259], [4.404, 3.746, 17.312], [2.466, 2.276, 15.753], [5.127, 3.996, 20.565], [6.792, 2.668, 17.325], [5.966, 6.277, 13.834]]}, "run_times": ["melt and quench of 2 cells with the learned potential PET-MAD, 64 runs (186 atoms): 3,452 to 8,199 s each on 4 vCPUs (AMD EPYC, Intel Xeon).", "r²SCAN relaxation, 126 runs (186 atoms): 158 to 898 s each on 16 vCPUs (AMD EPYC, Intel Xeon).", "HSE06 single point, 4 runs (186 atoms): 742 to 1,096 s each on 16 vCPUs (AMD EPYC)."]}